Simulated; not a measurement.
{"formula": "Ti3Pd3Pt2", "space_group": "Pmmm", "property": "magnetic ground state among collinear orders", "method": {"name": "r²SCAN", "program": "dft", "known_error": "On metals with no moment on V to Ni or in an f shell in our tests, it told rightly whether a magnet has a net moment or is an antiferromagnet in 4 of 7, gave moments to 7 of 18 that have no magnetic order, and made weak magnets' moments several times too large. Its competing phases and elements may have used any of our builds. Put on one zero, their energies agreed within 0.13 meV per atom in nine of ten, but about one magnetic run in fifty ended in another state."}, "notes": ["The moments are spins alone, and a site's is that within a sphere whose radius is about 0.4 of its atom's shortest bond.", "A label such as Ti1 counts that element's sites, in the structure's order.", "The values with spin–orbit coupling rest on a further run, with no atom moved and the spins started along c. All the others leave it out.", "r²SCAN can give a metal moments that are too large, or that the real one lacks, and can choose the wrong order."], "caution": "Some of these results are doubtful; see the notes after them.", "structure": {"cell": {"a": 3.823, "b": 3.936, "c": 8.06}, "sites": [["Ti", "1a", 0, 0, 0], ["Ti", "2r", 0, 0.5, 0.2609], ["Pd", "1c", 0, 0, 0.5], ["Pd", "1f", 0.5, 0.5, 0], ["Pd", "1h", 0.5, 0.5, 0.5], ["Pt", "2s", 0.5, 0, 0.2466]], "relaxed_in": "r²SCAN", "starting_structure": "a calculated one from the Alexandria database"}, "values": {"magnetic_order": "antiferromagnetic", "kind_of_order_is_decided_in_this_method": false, "net_moment_μB_per_formula_unit": 0.0, "site_moments_μB": {"Ti1": [0.71, -0.71], "Ti2": [0.45, -0.45], "Pd2": [0.06, -0.06]}, "with_spin_orbit": {"sizes_of_spin_moments_μB": {"Ti": {"from": 0.43, "to": 0.69}}}, "without_it_on_the_same_k_points": {"sizes_of_spin_moments_μB": {"Ti": {"from": 0.44, "to": 0.7}}}, "list_of_orders": [{"order": "the ground state's order (spins opposed in none of the Ti1–Ti1 pairs at 3.82 Å, none of the Ti2–Ti2 pairs at 3.82 Å, all at 3.86 Å and none of the Ti1–Ti1 pairs at 3.94 Å)", "energy_meV_per_magnetic_atom": -3.7}, {"order": "parallel spins", "energy_meV_per_magnetic_atom": 0}, {"order": "spins opposed in all of the Ti1–Ti1 pairs at 3.82 Å, all of the Ti2–Ti2 pairs at 3.82 Å, none at 3.86 Å and none of the Ti1–Ti1 pairs at 3.94 Å", "energy_meV_per_magnetic_atom": 1.9}]}, "ground_state": {"method": "r²SCAN", "program": "dft", "energy_above_hull_meV_per_atom": 62}, "notes_on_the_results": {"notes": ["By their coarse meshes of k-points, the list's energies can be several meV off.", "The magnetic order is undecided, since the lowest states are too close to rank with confidence. One of them has a net moment of 1.9 μB per formula unit, and the values are for another. Spins are parallel out to 3.82 Å, and opposed in all of the Ti2–Ti2 pairs at 3.85 Å and in none of the Ti1–Ti1 pairs at 3.94 Å. The spins form (001) layers 2.1 to 3.9 Å apart, three up and three down.", "This is the lowest state found from 18 collinear starts. The list's distances and energies, per Ti, are from rougher runs with fewer k-points, on the structure relaxed from parallel spins. With the two compared states relaxed and with the full k-points, this state lies 3.5 meV per Ti below parallel spins. The list leaves out further states, from +3.0 up."]}}